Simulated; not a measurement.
{"property": "core-level binding energies and their shifts (XPS)", "surface": "bare Rh(111)", "species": "GaCl3 (gallium trichloride), adsorbed whole. Its Ga is bonded to 1 Rh of the surface; 2 of its Cl are each bonded to 1 Rh of the surface.", "structure_from": "r²SCAN+rVV10 in our DFT code relaxed it, after a search with a learned potential. It's the lowest structure found in which the adsorbate stays whole, but the search also met a lower product of a reaction. In that functional it lies at -2.78 eV from the clean slab and the free adsorbate.", "series": ["Core levels after adsorption of compounds of Ga on bare Rh(111), changing the ligands", "Core levels after adsorption of the compounds MCl3 on bare Rh(111), changing the central atom M", "Core levels after adsorption of GaCl3 on the close-packed faces of bare metals, changing the metal"], "slab": "The slab was cut from the bulk crystal, with 4 atomic layers. The lowest 2 are held at the bulk's places. Here its cell has 64 Rh, Ga and 3 Cl in all, on 0.99 nm², which makes 1.01 of the added species per nm².", "definition": "A binding energy is the energy that takes one electron out of that atom's core shell, with the other electrons relaxed and the nuclei held, as in the main line of an X-ray photoelectron spectrum (XPS). It counts from the Fermi level. For a shift from a gas, the clean face's work function is added. A shift is this line less the other, so that a positive one is a higher binding energy. Its initial-state part is the change in the depth of the shell's Kohn–Sham level without a hole, and its final-state part is the rest, which is negative where the hole is better screened. Satellites, multiplets and vibrations are left out.", "method": "Plane-wave PAW DFT in VASP 6.6.1, in r²SCAN, RPBE and PBEsol, all on that one structure, with a cutoff of 450 eV, real-space projectors, Gaussian smearing of 0.15 eV, a Γ-centred 3×3 mesh, and the Coulomb kernel cut off across the vacuum. The PAW files are Rh, Ga_d and Cl_GW. Each energy is the difference of two self-consistent total energies, with and without the hole (ΔSCF). The hole is spherical and has no spin, and the rest of the core is frozen. The runs have no spin. The electron goes to the Fermi level. Our own classical correction, for a charge and its mirror image with the calculated dipole, takes out the repulsion of the hole's periodic images. Charges are Bader's, from critic2, and count the hole's own. They're only a rough guide to a shift, since a hole makes its atom's basin swell, and the border between two atoms of one element moves easily. So a species' gain of Bader electrons overstates what the hole draws from the slab, most of all where its atom is bonded to the surface. A bond here is a distance within about 0.4 Å of the sum of two covalent radii.", "scale": "The calculation gives only differences, so each functional is made to match one measured line of each element, which no shift depends on: Ga 2p3/2 at 1116.4 eV from the Fermi level in gallium (as given by the X-Ray Data Booklet); Cl 2p3/2 at 207.39 eV in HCl gas (as given by Beach, 1985); Rh 3d5/2 at 307.2 eV from the Fermi level in rhodium (as given by the X-Ray Data Booklet).", "known_errors": "Our lab check was on faces of metals, clean and with atoms or small molecules. r²SCAN missed 19 measured shifts of the substrate's own top atoms by 0.07 eV on average, or 20% of their mean size (RPBE by 0.06 eV and PBEsol by 0.06 eV), and by 0.1 at most, and had the right sign in 15 of the 15 of 0.2 eV or more. It missed 34 binding energies by 0.20 eV on average, or 0.05% (RPBE by 0.26 eV and PBEsol by 0.27 eV), and by 0.7 at most. In a change of those from one species or surface to another it missed by 0.29 eV, or 23% of the changes' mean size. That met our own marks. It had no case like this one, with such a species on this sort of substrate, so these values' errors may be larger. The scale of Ga is set in a metallic crystal, and carries over to other materials less well. On such scales r²SCAN's binding energies of gases were off from measurements by -0.1 to +0.1 eV for Sn, -1.2 to -0.3 eV for Ti, -1.1 to -0.3 eV for Cr, +0.3 to +0.4 eV for Fe and +0.2 to +0.9 eV for Co (at most 0.3%), and no other element was tested. A distance between such a line and another element's has that error too, and shifts between like compounds should be surer. On the molecules by which we chose the PAW files, r²SCAN's shifts differed on average from those of all-electron PySCF, whose whole core relaxes, by 0.04 eV for Ga (2%; 4 molecules; 0.29 eV in the final-state part alone) and 0.09 eV for Cl (3%; 7 molecules; 0.03 eV in the final-state part alone). No all-electron calculation has tested the frozen core of Rh. In tests on Al, Cu or Ru, a line moved by 0.02 eV on average and 0.07 at most with the holes twice as far apart, at the same coverage (6 holes, in PBEsol); by 0.01 eV on average and 0.02 at most with a finer k-mesh (6 holes, in PBEsol); by 0.04 eV on average and 0.14 at most with a cutoff of 600 eV and exact projectors (6 holes, in r²SCAN). At the top of a tall species the holes' distance moved one by 0.11 eV. No thicker slab of a metal was tested. No shift of a surface species from a free molecule was checked against measurements, and such a one also has the error of the face's vacuum level. The lines are for this coverage, and include the field of the species in the other cells. In three PBEsol tests outside metals, a quarter of the coverage moved a line by 0.14 to 0.37 eV, or 14 to 27% of the species' change to the vacuum level. A line also depends on its structure: bonds 0.02 Å shorter moved one molecule's Hf 4f by 0.22 eV.", "substrate": {"about": "Its own lines are of a hole in a supercell of 64 atoms of the bulk crystal, at the slab's calculated lattice. The scales' crystals have lattices of their own, so even a pure metal's line can differ a little from the one that sets its scale.", "binding_energy_eV": {"Rh 3d5/2": {"r²SCAN": 307.22, "RPBE": 307.22, "PBEsol": 307.22}}, "clean_face's_work_function_eV": {"r²SCAN": 5.14, "RPBE": 4.97, "PBEsol": 5.29}, "work_function_with_the_species_in_r²SCAN_eV": 5.84}, "lines": [{"line": "Ga 2p3/2", "atom": "Ga1", "which_is": "Ga in GaCl3, bonded to 3 Cl, and to Rh of the surface", "atoms_like_it_with_itself": 1, "bond_lengths_ang": {"Cl": [2.14, 2.36, 2.38], "surface Rh": [2.38]}, "height_over_the_clean_face's_outermost_heavy_atom_ang": 2.3, "binding_energy_eV": {"r²SCAN": 1116.77, "RPBE": 1116.7, "PBEsol": 1116.64}, "in_r²SCAN": {"bader_charge_without_and_with_the_hole_e": [1.24, 1.31], "species'_gain_of_bader_electrons_with_the_hole": 0.87, "correction_for_the_hole's_images_already_included_eV": -0.01}}, {"line": "Cl 2p3/2", "atom": "Cl2", "which_is": "Cl in GaCl3, bonded to Ga, and to Rh of the surface", "atoms_like_it_with_itself": 2, "bond_lengths_ang": {"Ga": [2.36], "surface Rh": [2.4]}, "height_over_the_clean_face's_outermost_heavy_atom_ang": 2.5, "binding_energy_eV": {"r²SCAN": 198.07, "RPBE": 198.12, "PBEsol": 198.12}, "in_r²SCAN": {"bader_charge_without_and_with_the_hole_e": [-0.5, 0.0], "species'_gain_of_bader_electrons_with_the_hole": 0.63, "correction_for_the_hole's_images_already_included_eV": -0.02}}, {"line": "Cl 2p3/2", "atom": "Cl3", "which_is": "Cl in GaCl3, bonded to Ga", "atoms_like_it_with_itself": 1, "bond_lengths_ang": {"Ga": [2.14]}, "height_over_the_clean_face's_outermost_heavy_atom_ang": 4.1, "doubt": "The hole draws much of an electron from the slab, although it lies over 4 Å above the surface. That state may be weak in a spectrum, whose main line would then lie higher.", "binding_energy_eV": {"r²SCAN": 197.92, "RPBE": 197.98, "PBEsol": 197.92}, "in_r²SCAN": {"bader_charge_without_and_with_the_hole_e": [-0.56, 0.07], "species'_gain_of_bader_electrons_with_the_hole": 0.68, "correction_for_the_hole's_images_already_included_eV": -0.16}}, {"line": "Rh 3d5/2", "atom": "Rh4", "which_is": "surface Rh bonded to 9 Rh, and to Cl of the species", "atoms_like_it_with_itself": 2, "bond_lengths_ang": {"Rh": "2.66 to 2.75", "species Cl": [2.4]}, "height_over_the_clean_face's_outermost_heavy_atom_ang": 0.1, "binding_energy_eV": {"r²SCAN": 307.02, "RPBE": 307.01, "PBEsol": 307.01}, "shifts": [{"from": "the substrate's own line", "eV": {"r²SCAN": -0.2, "RPBE": -0.21, "PBEsol": -0.2}, "initial-state_part_in_r²SCAN_eV": -0.3, "final-state_part_in_r²SCAN_eV": 0.1}], "in_r²SCAN": {"bader_charge_without_and_with_the_hole_e": [0.09, -0.04], "correction_for_the_hole's_images_already_included_eV": 0.0}}, {"line": "Rh 3d5/2", "atom": "Rh5", "which_is": "surface Rh bonded to 9 Rh, and to Ga of the species", "atoms_like_it_with_itself": 1, "bond_lengths_ang": {"Rh": "2.65 to 2.73", "species Ga": [2.38]}, "height_over_the_clean_face's_outermost_heavy_atom_ang": 0.0, "binding_energy_eV": {"r²SCAN": 306.99, "RPBE": 306.96, "PBEsol": 306.94}, "shifts": [{"from": "the substrate's own line", "eV": {"r²SCAN": -0.23, "RPBE": -0.26, "PBEsol": -0.28}, "initial-state_part_in_r²SCAN_eV": -0.44, "final-state_part_in_r²SCAN_eV": 0.21}], "in_r²SCAN": {"bader_charge_without_and_with_the_hole_e": [-0.26, -0.35], "correction_for_the_hole's_images_already_included_eV": 0.0}}], "agreement_of_the_functionals": {"shifts_whose_sign_they_agree_on": 2, "shifts_whose_sign_they_disagree_on": 0, "their_mean_span": "0.03 eV, or 15% of the shifts' mean size"}, "clean_face's_top_atoms'_binding_energies_in_r²SCAN_eV": ["Rh bonded to 9 Rh, 0.0 Å deep: 306.79", "Rh bonded to 12 Rh, 2.2 Å deep: 307.41"], "structure": {"about": "In Å, with z along the outward normal. The atoms with lines are numbered, and the rest of the species and the slab's nearest atoms follow.", "cell_ang": [[10.714, 0.0, 0.0], [-5.357, 9.279, 0.0], [0.0, 0.0, 21.0]], "atoms": ["Ga1 0.00 0.00 0.00", "Cl2 2.26 -0.67 0.17", "Cl3 -0.97 -0.54 1.83", "Rh4 2.13 -0.40 -2.20", "Rh5 -0.60 -0.39 -2.27", "Cl 0.50 2.32 0.15", "Rh 0.76 1.98 -2.21", "Rh 0.77 0.40 -4.39", "Rh -0.57 -1.92 -4.44", "Rh -1.91 0.40 -4.44", "Rh 3.45 -2.71 -2.29", "Rh -1.92 -2.69 -2.28", "Rh -3.25 -0.38 -2.28", "Rh 4.81 -0.37 -2.29", "Rh 2.10 -1.91 -4.43", "Rh 3.43 0.40 -4.42", "Rh 0.75 -2.71 -2.29", "Rh -1.95 1.95 -2.28", "Rh 3.47 1.96 -2.29", "Rh 4.77 -4.99 -2.29", "Rh -3.24 -5.00 -2.29"]}, "run_times": ["the ground state of a slab in VASP, in PBEsol and then RPBE and then r²SCAN (68 atoms): 2,639 s on 16 vCPUs (AMD EPYC).", "a core hole of a slab in VASP, in PBEsol and then RPBE and then r²SCAN, 5 runs (68 atoms): 1,597 to 3,498 s each on 16 vCPUs (AMD EPYC, Intel Xeon)."]}